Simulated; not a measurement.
{"formula": "Zr3Au2Zn7", "space_group": "R-3m", "property": "Bader charges", "method": {"name": "r²SCAN, with Bader's analysis of the density", "program": "our DFT code", "known_error": "In our tests on over 100 crystals, our DFT code's and VASP's mean charges of an element differed by 0.01 e in the median, and by about 0.3 e at most, in perchlorates, where our DFT code's match a calculation with all the electrons."}, "notes": ["Sites are numbered by element in the order of the structure's list, and are given only where an element's atoms differ by 0.05 e or more.", "A Bader charge is not an oxidation state: in a salt it's usually smaller, and in an alloy it also counts how the atoms share the space.", "Our own script averages the atoms' charges, and gives any maximum of the density on a bond between two like atoms of a non-metal or metalloid to those atoms.", "Electrons between the atoms, as in an electride, count as an atom's unless the density has a maximum there.", "The values leave out spin–orbit coupling.", "The remaining notes are on the crystal's structure and ground state.", "r²SCAN can give a metal moments that are too large, or that the real one lacks, and can choose the wrong order."], "values": {"mean_charges_e": {"Zr": 1.33, "Au": -1.01, "Zn": -0.28}, "charges_of_unlike_sites_e": {"Zr1": 1.6, "Zr2": 1.19, "Zn1": -0.48, "Zn2": -0.25}, "mean_basin_volumes_Å3": {"Zr": 16.7, "Au": 21.2, "Zn": 15.3}}, "structure": {"cell": {"a": 5.194, "c": 25.62}, "sites": [["Zr", "3a", 0, 0, 0], ["Zr", "6c", 0, 0, 0.1453], ["Au", "6c", 0, 0, 0.3353], ["Zn", "3b", 0, 0, 0.5], ["Zn", "18h", 0.1633, 0.8367, 0.2469]], "relaxed_in": "r²SCAN", "starting_structure": "a calculated one from the Alexandria database"}, "ground_state": {"method": "r²SCAN", "program": "our DFT code", "energy_above_hull_meV_per_atom": 34, "magnetic_order": "ferromagnetic"}, "run_times": {"this_property": ["Our DFT code, r²SCAN single point with Bader charges (12 atoms, 1,024 k-points, spin-polarised): 69 s on 16 vCPUs (Intel Xeon)."]}}